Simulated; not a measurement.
{"formula": "Ag2CrO4", "space_group": "Pnma", "property": "phonon spectrum", "method": {"name": "harmonic phonons by finite displacements in r²SCAN", "program": "The DFT code for the forces and phonopy 4.13 for the interpolation, with our own scripts for the force constants and sums", "known_error": "In our tests of r²SCAN on insulators without moments, the highest optical frequency at Γ, without any longitudinal shift, was typically 1.3% from the measured one (91 crystals) and the entropy at 298 K 1.2% (62), with nine in ten within about 6 and 4%, but one soft polar mode was 30% too low."}, "notes": ["The force constants are from frozen waves at 8 distinct wavevectors, on a superlattice that is at least 11 Å across.", "The LO–TO splitting is from Born charges and ε∞ found by perturbation theory with r²SCAN.", "The optical frequencies at Γ are without the shift of the longitudinal modes.", "The sums over the modes are given whether or not the crystal survives to each temperature, and leave out anharmonicity and thermal expansion.", "An instability between the calculated wavevectors could be missed, as could a weak one to a uniform strain.", "The Debye temperature is that of a Debye spectrum with the same mean frequency, and can lie far from the usual one, which rests on the sound waves.", "The dispersion's lines are in the reciprocal axes of the conventional cell, and run from Γ up to the wave that doubles the primitive cell. A point with * is interpolated, which is least sure for the lowest branches, and can make a real mode imaginary. At ζ = 0 the longitudinal modes have their shift for that direction.", "Wavevectors q are in the reciprocal axes of the conventional cell.", "The remaining notes are on the crystal's structure and ground state.", "The gap in r²SCAN is typically 20 to 30% too narrow, by our tests."], "caution": "Some of these results are doubtful; see the notes after them.", "values": {"has_imaginary_modes": null, "highest_frequency_cm-1": 911, "optical_frequencies_at_gamma_cm-1": [10, 35, 36, 37, 41, 41, 45, 47, 48, 49, 50, 55, 57, 57, 65, 66, 78, 80, 80, 84, 98, 104, 119, 124, 127, 131, 134, 134, 136, 139, 144, 147, 153, 155, 160, 168, 175, 178, 180, 183, 193, 231, 242, 243, 254, 341, 342, 342, 343, 343, 344, 347, 357, 357, 364, 365, 370, 375, 378, 385, 387, 392, 395, 408, 412, 800, 814, 816, 819, 839, 842, 842, 846, 850, 855, 862, 865, 865, 874, 874, 888], "highest_longitudinal_frequency_at_gamma_cm-1": 911, "frequencies_at_zone_boundary_cm-1": {"q = (1/2, 0, 0)": [11, 11, 26, 26, 36, 36, 41, 41, 42, 42, 43, 43, 59, 59, 62, 62, 63, 63, 74, 74, 84, 84, 92, 92, 95, 95, 110, 110, 125, 125, 134, 134, 150, 150, 159, 159, 167, 167, 169, 169, 184, 184, 190, 190, 236, 236, 249, 249, 332, 332, 344, 344, 346, 346, 351, 351, 360, 360, 373, 373, 379, 379, 386, 386, 391, 391, 410, 410, 806, 806, 824, 824, 841, 841, 850, 850, 854, 854, 867, 867, 871, 871, 891, 891], "q = (0, 0, 1/2)": [21, 21, 36, 36, 36, 36, 40, 40, 43, 43, 47, 47, 57, 57, 60, 60, 63, 63, 68, 68, 72, 72, 88, 88, 95, 95, 116, 116, 134, 134, 139, 139, 154, 154, 159, 159, 166, 166, 170, 170, 174, 174, 184, 184, 236, 236, 240, 240, 338, 338, 344, 344, 346, 346, 349, 349, 364, 364, 369, 369, 385, 385, 390, 390, 394, 394, 397, 397, 809, 809, 820, 820, 834, 834, 856, 856, 856, 856, 875, 875, 884, 884, 899, 899], "q = (1/2, 0, 1/2)": [22, 22, 37, 37, 39, 39, 39, 39, 42, 42, 48, 48, 56, 56, 63, 63, 65, 65, 72, 72, 82, 82, 85, 85, 86, 86, 102, 102, 129, 129, 143, 143, 146, 146, 153, 153, 158, 158, 169, 169, 192, 192, 197, 197, 235, 235, 240, 240, 326, 326, 341, 341, 353, 353, 354, 354, 366, 366, 366, 366, 383, 383, 392, 392, 395, 395, 397, 397, 807, 807, 821, 821, 839, 839, 851, 851, 856, 856, 875, 875, 887, 887, 898, 898], "q = (0, 1/2, 0)": [27, 27, 29, 29, 41, 41, 46, 46, 49, 49, 57, 57, 64, 64, 72, 72, 78, 78, 79, 79, 84, 84, 94, 94, 109, 109, 115, 115, 131, 131, 131, 131, 142, 142, 150, 150, 163, 163, 167, 167, 182, 182, 187, 187, 221, 221, 227, 227, 331, 331, 336, 336, 347, 347, 356, 356, 360, 360, 365, 365, 383, 383, 389, 389, 408, 408, 411, 411, 808, 808, 812, 812, 839, 839, 847, 847, 851, 851, 859, 859, 890, 890, 903, 903], "q = (1/2, 1/2, 0)": [31, 31, 31, 31, 37, 37, 37, 37, 51, 51, 51, 51, 62, 62, 62, 62, 78, 78, 78, 78, 110, 110, 110, 110, 117, 117, 117, 117, 130, 130, 130, 130, 140, 140, 140, 140, 164, 164, 164, 164, 178, 178, 178, 178, 226, 226, 226, 226, 335, 335, 335, 335, 350, 350, 350, 350, 363, 363, 363, 363, 386, 386, 386, 386, 409, 409, 409, 409, 811, 811, 811, 811, 843, 843, 843, 843, 854, 854, 854, 854, 896, 896, 896, 896], "q = (0, 1/2, 1/2)": [34, 34, 40, 40, 44, 44, 45, 45, 53, 53, 57, 57, 65, 65, 66, 66, 78, 78, 84, 84, 90, 90, 97, 97, 100, 100, 107, 107, 118, 118, 134, 134, 142, 142, 151, 151, 165, 165, 170, 170, 188, 188, 192, 192, 203, 203, 219, 219, 337, 337, 340, 340, 354, 354, 355, 355, 365, 365, 367, 367, 378, 378, 388, 388, 404, 404, 406, 406, 809, 809, 817, 817, 833, 833, 841, 841, 869, 869, 874, 874, 894, 894, 897, 897], "q = (1/2, 1/2, 1/2)": [37, 37, 37, 37, 44, 44, 44, 44, 52, 52, 52, 52, 66, 66, 66, 66, 72, 72, 72, 72, 97, 97, 97, 97, 117, 117, 117, 117, 127, 127, 127, 127, 151, 151, 151, 151, 163, 163, 163, 163, 183, 183, 183, 183, 211, 211, 211, 211, 341, 341, 341, 341, 352, 352, 352, 352, 366, 366, 366, 366, 384, 384, 384, 384, 405, 405, 405, 405, 813, 813, 813, 813, 840, 840, 840, 840, 864, 864, 864, 864, 899, 899, 899, 899]}, "dispersion_cm-1": {"(ζ, 0, 0)": {"ζ = 0": [0, 0, 0, 10, 35, 36, 37, 41, 41, 45, 48, 48, 49, 50, 55, 57, 57, 65, 76, 77, 80, 81, 84, 98, 104, 119, 124, 131, 134, 134, 134, 136, 139, 144, 147, 153, 160, 160, 168, 175, 178, 180, 183, 196, 231, 242, 243, 254, 341, 342, 343, 343, 343, 344, 347, 357, 357, 364, 366, 370, 375, 378, 385, 387, 392, 395, 408, 413, 800, 814, 816, 827, 839, 842, 846, 850, 855, 862, 865, 865, 868, 874, 888, 893], "ζ = 1/4*": [8, 10, 13, 29, 36, 36, 38, 38, 41, 44, 45, 46, 49, 56, 58, 59, 60, 65, 76, 78, 80, 81, 82, 95, 106, 106, 116, 122, 125, 131, 132, 138, 146, 146, 153, 160, 161, 167, 167, 169, 179, 185, 188, 192, 232, 239, 245, 252, 335, 335, 344, 344, 345, 346, 348, 355, 358, 364, 370, 371, 374, 379, 387, 387, 390, 394, 408, 412, 802, 810, 820, 826, 840, 842, 847, 851, 853, 859, 865, 868, 868, 874, 889, 892], "ζ = 1/2": [11, 11, 26, 26, 36, 36, 41, 41, 42, 42, 43, 43, 59, 59, 62, 62, 63, 63, 74, 74, 84, 84, 92, 92, 95, 95, 110, 110, 125, 125, 134, 134, 150, 150, 159, 159, 167, 167, 169, 169, 184, 184, 190, 190, 236, 236, 249, 249, 332, 332, 344, 344, 346, 346, 351, 351, 360, 360, 373, 373, 379, 379, 386, 386, 391, 391, 410, 410, 806, 806, 824, 824, 841, 841, 850, 850, 854, 854, 867, 867, 871, 871, 891, 891]}, "(0, ζ, 0)": {"ζ = 0": [0, 0, 0, 10, 35, 36, 37, 41, 44, 45, 47, 48, 49, 50, 55, 57, 57, 65, 66, 77, 79, 84, 84, 98, 104, 119, 124, 127, 131, 134, 134, 136, 140, 144, 147, 153, 155, 160, 168, 178, 180, 183, 184, 193, 231, 242, 243, 254, 341, 342, 343, 343, 343, 344, 347, 357, 357, 364, 365, 370, 375, 378, 385, 389, 392, 395, 408, 412, 800, 814, 816, 819, 839, 842, 842, 846, 855, 862, 865, 865, 874, 874, 888, 911], "ζ = 1/4*": [15, 16, 33, 33, 35, 41, 42, 44, 49, 52, 55, 57, 57, 58, 59, 61, 67, 74, 76, 79, 79, 85, 89, 94, 100, 103, 111, 113, 126, 136, 138, 139, 142, 148, 152, 154, 157, 165, 165, 179, 180, 184, 185, 188, 227, 229, 234, 241, 334, 337, 338, 339, 344, 348, 349, 357, 358, 361, 367, 370, 376, 384, 385, 391, 399, 400, 409, 413, 802, 813, 814, 816, 839, 840, 843, 847, 854, 856, 860, 863, 875, 890, 893, 909], "ζ = 1/2": [27, 27, 29, 29, 41, 41, 46, 46, 49, 49, 57, 57, 64, 64, 72, 72, 78, 78, 79, 79, 84, 84, 94, 94, 109, 109, 115, 115, 131, 131, 131, 131, 142, 142, 150, 150, 163, 163, 167, 167, 182, 182, 187, 187, 221, 221, 227, 227, 331, 331, 336, 336, 347, 347, 356, 356, 360, 360, 365, 365, 383, 383, 389, 389, 408, 408, 411, 411, 808, 808, 812, 812, 839, 839, 847, 847, 851, 851, 859, 859, 890, 890, 903, 903]}, "(0, 0, ζ)": {"ζ = 0": [0, 0, 0, 10, 35, 36, 39, 41, 41, 45, 47, 48, 49, 50, 55, 57, 57, 65, 66, 79, 80, 80, 84, 103, 104, 119, 124, 127, 131, 134, 136, 139, 139, 144, 153, 153, 155, 160, 168, 175, 178, 183, 186, 193, 231, 242, 243, 254, 341, 342, 343, 343, 343, 344, 347, 357, 358, 364, 365, 370, 375, 378, 385, 387, 392, 395, 408, 412, 800, 814, 816, 819, 839, 842, 842, 846, 850, 862, 865, 865, 874, 874, 888, 910], "ζ = 1/4*": [13, 23, 25, 31, 38, 38, 40, 40, 41, 44, 45, 47, 53, 53, 53, 55, 61, 64, 69, 73, 74, 77, 81, 93, 101, 118, 124, 125, 129, 129, 135, 142, 146, 149, 152, 154, 159, 166, 171, 174, 175, 180, 182, 189, 232, 240, 241, 246, 338, 340, 343, 344, 344, 345, 347, 353, 363, 365, 366, 373, 373, 383, 388, 388, 392, 396, 401, 407, 803, 813, 818, 819, 833, 840, 847, 851, 860, 863, 866, 869, 876, 880, 891, 908], "ζ = 1/2": [21, 21, 36, 36, 36, 36, 40, 40, 43, 43, 47, 47, 57, 57, 60, 60, 63, 63, 68, 68, 72, 72, 88, 88, 95, 95, 116, 116, 134, 134, 139, 139, 154, 154, 159, 159, 166, 166, 170, 170, 174, 174, 184, 184, 236, 236, 240, 240, 338, 338, 344, 344, 346, 346, 349, 349, 364, 364, 369, 369, 385, 385, 390, 390, 394, 394, 397, 397, 809, 809, 820, 820, 834, 834, 856, 856, 856, 856, 875, 875, 884, 884, 899, 899]}}, "density_of_states": {"bin_width_cm-1": 50, "percent_of_modes": [12, 17, 12, 12, 5, 0, 7, 14, 3, 0, 0, 0, 0, 0, 0, 0, 9, 9, 1]}, "mean_frequency_cm-1": 312, "mean_frequency_by_element_cm-1": {"Ag": 79, "Cr": 418, "O": 403}, "debye_temperature_of_the_mean_frequency_K": 599, "widest_gap_cm-1": 387, "branch_groups": [{"branches": 48, "range_cm-1": [0, 254], "kinetic_energy_percent": {"Ag": 50, "O": 38, "Cr": 12}}, {"branches": 20, "range_cm-1": [326, 413], "kinetic_energy_percent": {"O": 88, "Cr": 11}}, {"branches": 16, "range_cm-1": [800, 911], "kinetic_energy_percent": {"O": 75, "Cr": 25}}], "zero_point_energy_meV_per_atom": 58.1, "vibrational_free_energy_meV_per_atom": {"50 K": 57, "100 K": 52, "200 K": 34, "298 K": 7, "600 K": -112, "1000 K": -325}, "vibrational_entropy_J_per_K_mol_atoms": {"50 K": 5.5, "100 K": 12.2, "200 K": 22.4, "298 K": 29.8, "600 K": 45.0, "1000 K": 57.1}, "isochoric_heat_capacity_J_per_K_mol_atoms": {"50 K": 7.4, "100 K": 12.2, "200 K": 17.2, "298 K": 19.8, "600 K": 23.1, "1000 K": 24.2}, "isochoric_specific_heat_at_298_K_J_per_g_K": 0.418, "mean_on_site_force_constant_N_per_m": {"Ag": 58, "Cr": 868, "O": 226}, "rms_displacement_along_one_axis_at_298_K_Å": null, "rms_displacement_along_one_axis_at_0_K_Å": null, "rms_displacement_by_axis_at_298_K_Å": null}, "measured": ["The measured heat capacity is 20.33 J/(K·mol of atoms), at 298 K (quoted by the CRC Handbook of Chemistry and Physics, 2000).", "The measured standard entropy is 31.09 J/(K·mol of atoms), at 298 K (quoted by the CRC Handbook of Chemistry and Physics, 2000).", "A measured heat capacity is at constant pressure, and so tends to lie above one at constant volume. It also includes any share of the spins and of the conduction electrons.", "A measured entropy includes any share of the spins and of the conduction electrons, and what expansion adds, which a value at a fixed volume leaves out.", "Measured: heat capacity 142.3 J/(mol K) (298.15 K, evaluated compilation).", "Measured: heat capacity 142 J/(mol K) (298 K).", "Measured: standard entropy 51.8 cal/(mol K) (298 K).", "Measured: standard entropy 217.6 J/(mol K) (298 K)."], "structure": {"cell": {"a": 10.028, "b": 6.942, "c": 5.51}, "sites": [["Ag", "4a", 0, 0, 0], ["Ag", "4c", 0.1355, 0.25, 0.5086], ["Cr", "4c", 0.3176, 0.25, 0.0223], ["O", "4c", 0.1534, 0.25, 0.0782], ["O", "4c", 0.3496, 0.25, 0.729], ["O", "8d", 0.1152, 0.5566, 0.6482]], "relaxed_in": "r²SCAN", "starting_structure": "a measured one from the Crystallography Open Database"}, "ground_state": {"method": "r²SCAN", "program": "dft", "energy_above_hull_meV_per_atom": 0, "magnetic_order": "none"}, "notes_on_the_results": {"notes": ["The mode of 10 cm⁻¹ at Γ is within the calculation's noise of zero, and so might be imaginary.", "The zone's boundary is listed only where a wave doubles the cell. The softest mode there has 59% of its kinetic energy on Ag, 24% on O and 18% on Cr, and moves the atoms mostly along b.", "A mode at Γ or on the zone's boundary is too soft, beside the calculation's noise, to be sure of its frequency or that it's real, so the displacements are unsettled and may be far off, and the sums at 50 to 200 K are less sure than the rest."]}, "run_times": {"this_property": ["r²SCAN single point, 115 runs: from 19 s (28 atoms, 96 k-points) to 4.7 min (56 atoms, 48 k-points) on 16 vCPUs (AMD EPYC), summing to 3.5 h.", "r²SCAN DFPT permittivity and Born charges with their ground state (28 atoms, 54 k-points, further k-points of its own for the field's response): 85 s on 16 vCPUs (AMD EPYC).", "phonopy, phonon spectrum and thermal properties from given force constants (28 atoms): 5 s on 4 vCPUs (AMD EPYC).", "phonopy, phonon density of states from given force constants (28 atoms): 2 s on 4 vCPUs (AMD EPYC).", "phonopy, phonon dispersion from given force constants (28 atoms): 2 s on 4 vCPUs (AMD EPYC).", "Together these used 56 vCPU-hours."]}}